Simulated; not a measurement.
{"formula": "Sr2PuHfO6", "space_group": "C2/m", "property": "relaxed structure and formation energy", "method": {"name": "r²SCAN+U (U = 1 eV on Pu)", "program": "dft", "known_error": "On 18 oxides and halides of Np and Pu in our tests, each left out of the fit of its elements' energies, it missed measured formation enthalpies by 0.04 eV per atom on average, but, partly against estimated enthalpies, it put some halides 0.05 to 0.27 too low."}, "notes": ["A learned potential took the relaxation's first steps, and DFT finished it. No distortion of lower symmetry was looked for, except any that an order of spins or orbitals brings, so the crystal may be unstable against one.", "The values with spin–orbit coupling rest on a further run, with no atom moved and the spins started along c. All the others leave it out.", "The hull is built from a list of measured and predicted phases of these elements, in the same method. Most of those were relaxed by a learned potential and then loosely by DFT, which in a few left the potential's cell as it was.", "The energies of the metals with a U, and of O₂, F₂ and Cl₂, each have a shift that is fitted to measured formation enthalpies.", "The density takes Pu's mass number as 244.", "A label such as O1 counts that element's sites, in the structure's order.", "Through its 9 O, Sr shares faces with 1 Sr, 1 Pu and 2 Hf, edges with 4 Sr, 3 Pu and 1 Hf, and corners with 6 Sr and 1 Hf. Through its 6 O, Pu shares faces with 2 Sr, edges with 6 Sr, and corners with 6 Hf. Through its 6 O, Hf shares faces with 4 Sr, edges with 2 Sr, and corners with 2 Sr and 6 Pu.", "The formation energy is relative to fcc Sr (ferromagnetic in r²SCAN, unlike the real metal; the moments lower that metal by about 8 meV per Sr atom), Pu's fitted energy, hcp Hf and O₂'s fitted energy.", "Our list of phases has no other structure of this formula, so none was compared.", "The moments on plutonium are the spins alone, without the orbital moment, which opposes the spin and is usually as large or larger. The real moments on plutonium, and their order, may be quite different, or they may vanish.", "Plutonium has no stable isotope, so this crystal is radioactive.", "The formation energy isn't corrected for spin–orbit coupling.", "In our tests on NpO₂ and PuO₂, the gap in r²SCAN+U was 0.9 to 1.4 eV too narrow (against the measured gaps in McCleskey et al., J. Appl. Phys. 113, 013515, 2013).", "r²SCAN+U can choose the wrong magnetic order, or give one to a crystal that really has none."], "caution": "Some of these results are doubtful; see the notes after them.", "structure": {"cell": {"a": 10.18, "b": 5.92, "c": 5.961, "beta": 124.77}, "sites": [["Sr", "4i", 0.2469, 0, 0.7295], ["Pu", "2a", 0, 0, 0], ["Hf", "2d", 0, 0.5, 0.5], ["O", "4i", 0.2593, 0, 0.1634], ["O", "8j", 0.0559, 0.2552, 0.3163]], "relaxed_in": "r²SCAN+U (U = 1 eV on Pu)", "before_relaxation": {"source": "a calculated one from the Open Quantum Materials Database", "space_group": "C2/m", "cell": {"a": 10.151, "b": 5.914, "c": 5.963, "beta": 124.82}, "sites": [["Sr", "4i", 0.2477, 0, 0.7309], ["Pu", "2a", 0, 0, 0], ["Hf", "2d", 0, 0.5, 0.5], ["O", "4i", 0.2596, 0, 0.1596], ["O", "8j", 0.0579, 0.2563, 0.3198]]}}, "values": {"formation_energy_eV_per_atom": -3.536, "energy_above_hull_meV_per_atom": 40, "band_gap_eV": 1.82, "gap_is_direct": false, "least_direct_gap_eV": 1.95, "density_g_per_cm3": 7.81, "volume_Å3_per_atom": 14.76, "magnetic_order": "ferromagnetic", "kind_of_order_is_decided_in_this_method": false, "net_moment_μB_per_formula_unit": 4.0, "band_gap_with_spin_orbit_eV": 1.86, "dimensions_of_bonding": 3, "is_polar": false, "nearest_neighbours_Å": {"Hf–O": 2.08, "Pu–O": 2.22, "Sr–O": 2.52}, "neighbours": {"Sr": "9 O (5 at 2.52 to 2.61 and 4 at 3.04 to 3.30 Å) [3 more O at 3.42 to 3.45 Å]", "Pu": "6 O (4 at 2.22 and 2 at 2.23 Å) [PuO₆ octahedron, angles 86 to 94°]", "Hf": "6 O (4 at 2.08 and 2 at 2.10 Å) [HfO₆ octahedron]", "O1": "1 Hf at 2.10 Å, 1 Pu at 2.23 Å and 3 Sr (1 at 2.52 and 2 at 3.04 Å)", "O2": "1 Hf at 2.08 Å, 1 Pu at 2.22 Å and 3 Sr (1 at 2.58, 1 at 2.61 and 1 at 3.30 Å)"}, "shortest_distances_of_other_pairs_Å": {"Sr–Hf": 3.54, "Sr–Pu": 3.57}, "lowest_mixture_of_other_formulas": [{"formula": "SrHfO3", "space_group": "Pnma", "share_of_atoms": 0.5, "formation_energy_eV_per_atom": -3.741, "structure_is_from": "the Materials Project"}, {"formula": "Sr2PuO4", "space_group": "Pbam", "share_of_atoms": 0.35, "formation_energy_eV_per_atom": -3.325, "structure_is_by_analogy": true}, {"formula": "PuO2", "space_group": "Fm-3m", "share_of_atoms": 0.15, "formation_energy_eV_per_atom": -3.613, "structure_is_from": "the Materials Project"}], "energy_above_that_mixture_meV_per_atom": 40}, "notes_on_the_results": {"notes": ["Another state ties with parallel spins, which are shown by convention.", "The lowest orders that were compared lie within 1 meV per magnetic atom of each other, so in this method the crystal would order only below about 10 K, if at all, unless other pairs of spins couple more strongly.", "The magnetic order is undecided, since the lowest states are too close to rank with confidence.", "The gap depends on the order: in r²SCAN+U and on the same k-points, another state, with opposed spins and no net moment, has a gap that is 0.18 eV wider.", "Occupations of the f shells' natural orbitals, out of 1 for each spin, with U = 1 eV on Pu: Pu, majority 0.99 × 4, 0.16 × 2, 0.12 and minority 0.12 × 2, 0.11, 0.05, 0.04 × 2, 0.00. These 5f orbitals are found without spin–orbit coupling, which would mix them, so the real states are combinations of them.", "The electrons with a U may settle in several states, and this is the lowest that a search found in this cell.", "The band gap is indirect, from the zone-boundary point k = (0.5, 0.5, −0.5) to the zone-boundary point k = (1, 0, −0.5). Both edges of the gap belong to the majority spin. The least direct gap within one spin lies at the zone-boundary point k = (1, 0, −0.5). Here k is in the reciprocal axes of the conventional cell."]}, "run_times": {"relaxation_and_ground_state": ["The learned potential PET-OMat, first guess at the structure, which DFT may not use (10 atoms): 9 s on 4 vCPUs (AMD EPYC).", "r²SCAN+U single point, 9 runs (spin-polarised): from 22 s (10 atoms, 72 k-points, light settings) to 87 s (10 atoms, 4×4×4 k-mesh) on 4 vCPUs (Intel Xeon), summing to 5.8 min.", "r²SCAN+U single point, 5 runs (spin-polarised): from 14 s (20 atoms, 32 k-points, light settings) to 66 s (20 atoms, 160 k-points) on 16 vCPUs, summing to 2.9 min.", "r²SCAN+U search for the lowest filling of the orbitals, 2 runs (10 atoms, 16 k-points, spin-polarised, light settings): 14 to 47 s each on 4 vCPUs (Intel Xeon).", "r²SCAN+U relaxation (10 atoms, 4×4×4 k-mesh, spin-polarised, 7 steps): 63 s on 16 vCPUs (Intel Xeon).", "r²SCAN+U single point with band energies, 3 runs (10 atoms, 320 k-points, spin-polarised): from 31 s (bands at 136 k-points) to 50 s (bands at 15 k-points) on 16 vCPUs (Intel Xeon), summing to 2.1 min.", "r²SCAN+U single point with band energies (10 atoms, 48 k-points, bands at 13 k-points, spin-polarised): 33 s on 4 vCPUs (Intel Xeon).", "r²SCAN+U+SOC single point with band energies (10 atoms, 48 k-points, bands at 13 k-points): 98 s on 16 vCPUs (Intel Xeon).", "Together these used 2.6 vCPU-hours."]}}